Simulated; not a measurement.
{"formula": "NaYP2O7", "space_group": "P2_1", "property": "effective masses", "method": {"name": "r²SCAN without spin–orbit coupling or phonons, as the bare bands' conductivity masses, averaged over each edge's carriers at 300 K", "program": "The DFT code and BoltzTraP2 26.3.1", "known_error": "We have no test on bands as narrow as its holes', whose masses depend strongly on the functional, and whose real carriers often hop as small polarons, while in our tests the electrons' masses of 12 semiconductors were 8% off HSE06's."}, "notes": ["A carrier's mass is the harmonic mean over directions.", "The distance to the next band is the least at one k-point, among the states within 0.1 eV of the edge.", "Coordinates of k are in the reciprocal axes of the conventional cell.", "The remaining notes are on the crystal's structure and ground state.", "The gap in r²SCAN is typically 20 to 30% too narrow, by our tests."], "values": {"electron_mass_mₑ": 0.56, "electron_masses_by_direction_mₑ": {"at 15° from a": 0.52, "along b": 0.56, "at 15° from the normal to the ab plane": 0.6}, "electron_density_of_states_mass_mₑ": 0.55, "effective_density_of_conduction_states_at_300_K_per_cm3": 1e+19, "conduction_bottom_at": "Γ", "distance_to_the_next_conduction_band_eV": 0.75, "hole_mass_mₑ": 5.7, "hole_masses_by_direction_mₑ": {"along b": 2.2, "at 15° from the normal to the bc plane": 24, "at 15° from c": 36}, "hole_density_of_states_mass_mₑ": 9.2, "effective_density_of_valence_states_at_300_K_per_cm3": 7e+20, "valence_top_at": "zone-boundary point k = (0.5, 0, −0.5)", "distance_to_the_next_valence_band_eV": 0.0}, "structure": {"cell": {"a": 7.081, "b": 5.326, "c": 8.679, "beta": 110.75}, "sites": [["Na", "2a", 0.1647, 0, 0.0526], ["Y", "2a", 0.2069, 0.5043, 0.7518], ["P", "2a", 0.1262, 0.5266, 0.3141], ["P", "2a", 0.4498, 0.478, 0.1887], ["O", "2a", 0.0233, 0.7451, 0.2018], ["O", "2a", 0.035, 0.2798, 0.2326], ["O", "2a", 0.1264, 0.5599, 0.4865], ["O", "2a", 0.2872, 0.5614, 0.0288], ["O", "2a", 0.3581, 0.1304, 0.7675], ["O", "2a", 0.3599, 0.5322, 0.3321], ["O", "2a", 0.4888, 0.1965, 0.1903]], "relaxed_in": "r²SCAN", "starting_structure": "a measured one from the Crystallography Open Database"}, "ground_state": {"method": "r²SCAN", "program": "dft", "energy_above_hull_meV_per_atom": 21, "magnetic_order": "none"}, "run_times": {"this_property": ["r²SCAN single point with band energies, 5 runs (22 atoms, 36 k-points): from 13 s (bands at 56 k-points) to 33 s (bands at 320 k-points) on 16 vCPUs (AMD EPYC), summing to 2.3 min.", "BoltzTraP2, band interpolation and Boltzmann transport (22 atoms, 7 bands, 531 irreducible k-points): 6 s on 4 vCPUs (AMD EPYC).", "Together these used 37 vCPU-minutes."]}}